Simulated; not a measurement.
{"formula": "Y2ScAl2", "space_group": "P4/mbm", "property": "optical response and colour of a metal", "method": {"name": "r²SCAN", "program": "dft", "known_error": "In our tests on 21 metals, its reflectance near 633 nm missed the measured one by 4 percentage points in the median, but by 19 to 28 in copper, TiN and AuAl₂, and in an earlier test by 38 in VN."}, "notes": ["The spectrum is that of independent particles, without local fields or spin–orbit coupling. The free electrons' damping isn't calculated, but taken as 0.1 eV. The transitions between bands are smeared by 0.1 eV, and their lifetimes, which would smooth peaks and dips, are left out.", "A reflectance is a flat surface's at normal incidence, and the colour is that of its mirror reflection in daylight. They and ε are means over polarisations. The film is free-standing and has that mean ε, and the sunlight is AM1.5G. The sphere is far smaller than the wavelength, and a value for a range is a mean over photon energy. The dip is the lowest clear local minimum from 390 to 750 nm, and its place is only rough.", "The lowest plasmon is taken as the first energy at which ε₁ rises through zero with an ε₂ under 2, or under 5 if that zero is sharp. The strongest peak of energy loss can lie far higher. Over 8 eV ε₁ often grazes zero, so the plasmon can be many eV wide, and another zero could have counted. Its energy hasn't been tested against measurement."], "structure": {"cell": {"a": 7.653, "c": 4.314}, "sites": [["Y", "4g", 0.1757, 0.6757, 0], ["Sc", "2b", 0, 0, 0.5], ["Al", "4h", 0.3779, 0.8779, 0.5]], "relaxed_in": "r²SCAN", "starting_structure": "a calculated one from the Alexandria database"}, "values": {"unscreened_plasma_energy_of_free_electrons_eV": 2.17, "least_unscreened_plasma_energy_over_polarisations_eV": 2.02, "polarisation_of_plasmon_and_onset": "along c", "lowest_plasmon_eV": 13.02, "interband_onset_eV": null, "reflectance_percent": {"450 nm": 47, "550 nm": 44, "633 nm": 52, "650 nm": 55}, "permittivity_at_633_nm": {"ε1": -3.9, "ε2": 9.4}, "dip_in_reflectance": {"wavelength_nm": 510, "reflectance_percent": 42}, "interband_ε2": {"0.5 eV": 57, "0.75 eV": 57, "1 eV": 51, "1.25 eV": 31, "1.5 eV": 17, "2 eV": 9.1, "3 eV": 7.3, "5 eV": 8.9}, "plasmonic_quality_−ε1/ε2_at_633_nm": 0.42, "colour_CIELAB": {"L*": 73, "a*": 6, "b*": -1, "C*": 6}, "sunlight_absorbed_by_an_opaque_piece_percent": 43, "daylight_through_a_10_nm_film_percent": 42, "width_of_hyperbolic_range_eV": 0.0, "absorption_of_a_small_sphere_in_water_um2_per_um3": {"400 to 700 nm": 27, "700 to 1350 nm": 5.8}, "mean_interband_ε2_from_800_to_2500_nm": 43}, "ground_state": {"method": "r²SCAN", "program": "dft", "energy_above_hull_meV_per_atom": 25, "magnetic_order": "none"}, "notes_on_the_results": {"notes": ["The free electrons' plasma energy is 2.17 eV (2.0 across c and 2.4 along c). The plasmon is given for light polarised along c, where the crystal conducts best. That polarisation's ε₁ first rises through zero at 0.32 eV, but with an ε₂ of 34 that is too damped to count as a plasmon. The lowest zero that is sharp, or has little loss, is the plasmon at 13.02 eV.", "Up to 8 eV, the mean ε₂ of the transitions between bands has a local peak of 9.6 at 5.3 eV. For light polarised along c, the ε₂ of the transitions between bands is already over 1 at 0.3 eV, the lowest energy that is looked at, so no onset is given. A clear window, in which it stays under 1 just above the plasmon, is looked for only where the plasmon lies under 5 eV.", "At 633 nm, by axis, ε is −5.2 + 9.1i across c and −1.3 + 10i along c. Depending on the polarisation, it reflects 56% across c and 45% along c, a contrast of 11 points.", "Between 0.5 and 5 eV, a small sphere of it in water absorbs with its most prominent peak at 3.20 eV, where its cross-section for each volume is 48 μm² per μm³ and ε is −0.93 + 5.5i. The sphere's plasmon needs ε₁ near −3.5 and a small ε₂.", "From 2.02 eV to 2.59 eV, ε₁ is negative for one polarisation and positive for another, and that is the widest of several such stretches. But to count as hyperbolic it has to be larger in size than ε₂ in both, and no such range is 0.05 eV wide. Within that stretch it comes nearest at 2.28 eV, where ε is −2.1 + 8.5i across c and 2.9 + 11i along c."]}, "run_times": {"this_property": ["r²SCAN single point with independent-particle optics (10 atoms, 224 k-points, 112-point k-mesh for the optics, 140 bands, k·p interpolation between the k-points): 75 s on 4 vCPUs (AMD EPYC)."]}}